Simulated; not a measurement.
{"formula": "KCuMgCl5", "space_group": "C2/c", "property": "magnetic ground state among collinear orders", "method": {"name": "r²SCAN+U+rVV10 (U = 3 eV on Cu)", "program": "dft", "known_error": "It can choose the wrong order, or give one to a crystal that really has none, and on three antiferromagnets of divalent Cu in our tests, r²SCAN with a U made the strongest coupling 1.3 to 1.9 times the measured one. Its competing phases and elements may have used any of our builds. Put on one zero, their energies agreed within 0.13 meV per atom in nine of ten, but about one magnetic run in fifty ended in another state."}, "notes": ["The moments are spins alone, and a site's is that within a sphere whose radius is about 0.4 of its atom's shortest bond.", "A label such as Cl2 counts that element's sites, in the structure's order.", "In our tests on five chlorides and bromides, the gap in r²SCAN with a U was up to 1.5 eV too narrow."], "caution": "Some of these results are doubtful; see the notes after them.", "values": {"magnetic_order": "antiferromagnetic", "kind_of_order_is_decided_in_this_method": true, "net_moment_μB_per_formula_unit": 0.0, "site_moments_μB": {"Cu": [0.62, -0.62], "Cl2": [0.06, -0.06], "Cl3": [0.06, -0.06]}, "list_of_orders": [{"order": "the ground state's order (spins opposed in half of the Cu–Cu pairs at 5.13 Å, half at 6.12 Å and all at 7.04 Å)", "energy_meV_per_magnetic_atom": -1.5}, {"order": "spins opposed in half of the Cu–Cu pairs at 5.13 Å, none at 6.12 Å and half at 7.04 Å", "energy_meV_per_magnetic_atom": -1.5}, {"order": "spins opposed in half of the Cu–Cu pairs at 5.13 Å, all at 6.12 Å and half at 7.04 Å", "energy_meV_per_magnetic_atom": -1.4}, {"order": "spins opposed in all of the Cu–Cu pairs at 5.13 Å, none at 6.12 Å and all at 7.04 Å", "energy_meV_per_magnetic_atom": -1.4}, {"order": "parallel spins", "energy_meV_per_magnetic_atom": 0}]}, "structure": {"cell": {"a": 7.9, "b": 11.648, "c": 9.086, "beta": 111.08}, "sites": [["K", "4e", 0, 0.3335, 0.25], ["Cu", "4e", 0, 0.6758, 0.25], ["Mg", "4a", 0, 0, 0], ["Cl", "4e", 0, 0.0698, 0.25], ["Cl", "8f", 0.0846, 0.2044, 0.5942], ["Cl", "8f", 0.1668, 0.4456, 0.9401]], "relaxed_in": "r²SCAN+U+rVV10 (U = 3 eV on Cu)", "starting_structure": "a calculated one from the Alexandria database"}, "ground_state": {"method": "r²SCAN+U+rVV10", "program": "dft", "energy_above_hull_meV_per_atom": 67}, "notes_on_the_results": {"notes": ["By their coarse meshes of k-points, the list's energies can be several meV off.", "Spins are opposed in half of the Cu–Cu pairs at 5.13 Å and in half at 6.12 Å.", "This is the lowest state found from 11 collinear starts. The list's distances and energies, per Cu, are from rougher runs with fewer k-points, on the structure relaxed from parallel spins. With the full k-points, and relaxed only where that promised a gain, this state lies 1.1 meV per Cu below parallel spins. Relaxing this order promised next to no gain, so its structure is the one to which the parallel start relaxed. The list leaves out further states, from −1.3 up.", "The electrons with a U may settle in several states, and this is the lowest that a search found in this cell."]}}